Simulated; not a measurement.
{"formula": "BaNd2ZnO5", "space_group": "I4/mcm", "property": "the electronic and static permittivities, Born charges and optical vibrations at Γ", "method": {"name": "the dielectric response, starting from the crystal as relaxed in r²SCAN+D3", "program": "our DFT code", "run_in": "r²SCAN+D3", "as_run": ["Our DFT code calculated the response to a field and the vibrations at Γ by perturbation theory in r²SCAN+D3, for the relaxed crystal. The k-mesh may be coarse for the vibrations. It wasn't refined further, since a small error in their forces would change the static permittivity by under 4%."], "by_quantity": ["birefringence: r²SCAN+D3, of the electrons alone, at long wavelengths; in size", "refractive index: r²SCAN+D3, of the electrons alone, at long wavelengths"], "in_general": "Perturbation theory gives the electronic permittivity and, except in most magnets, the Born charges. Where it can't take the ground state's functional, another stands in. Harmonic vibrations give the ions' part. Against measurements, r²SCAN's electronic permittivity was typically 5% off (HSE06's 2%), at worst 31% high or 66% low, and the top frequency 3%. Across 120 crystals, r²SCAN's static permittivity was typically 4% off below 20, and 21% above. Our DFT code gives the electrons' response and force constants. A repeat uses VASP. Our own scripts take slopes where runs give only forces or Berry phases, impose symmetry and sum rules, find the modes, and apply Gonze and Lee's formulas.", "caveats": ["Our PAW files hold the 4f electrons of Nd in the core, as those of a trivalent ion, so its 4f moments and levels are left out unless a method treats that shell by name."]}, "caution": "Some of these results are doubtful; see the notes after them.", "structure": {"cell": {"a": 6.747, "c": 11.52}, "sites": [["Ba", "4a", 0, 0, 0.25], ["Nd", "8h", 0.1721, 0.6721, 0], ["Zn", "4b", 0, 0.5, 0.25], ["O", "4c", 0, 0, 0], ["O", "16l", 0.1445, 0.6445, 0.3686]], "relaxed_in": "r²SCAN+D3", "starting_structure": "a measured one from the Crystallography Open Database"}, "values": {"electronic_permittivity": 4.45, "static_permittivity": 23.0, "refractive_index": 2.11, "birefringence": 0.022, "lowest_optical_vibration_at_Γ_in_cm⁻¹": 79, "highest_vibration_at_Γ_without_the_longitudinal_shift_in_cm⁻¹": 657, "highest_vibration_at_Γ_with_the_longitudinal_shift_in_cm⁻¹": 666}, "notes_on_the_results": {"notes": ["Our DFT code calculated the response to a field and the vibrations at Γ by perturbation theory in r²SCAN+D3, for the relaxed crystal. The k-mesh may be coarse for the vibrations. It wasn't refined further, since a small error in their forces would change the static permittivity by under 4%.", "Electronic permittivity ε∞, with the ions held: 4.48 in the plane of a and b and 4.39 along c, with a mean of 4.45. Well below the gap and above the vibrations, the mean gives a refractive index of 2.110, and the birefringence is 0.022, with the lower index for a field along c.", "Born charges in e, as means over directions: Ba +2.71 (principal values +2.53, +2.53 and +3.07), Nd +3.98 (principal values +3.52, +3.98 and +4.44), Zn +1.99 (principal values +1.69, +1.69 and +2.60), O1 −2.64 (principal values −2.95, −2.95 and −2.02), O2 −2.51 (principal values −3.02, −2.29 and −2.21).", "Static permittivity, with the ions free and the cell held: 23.7 in the plane of a and b and 21.7 along c, with a mean of 23.0. Of the 18.5 that the ions add to the mean, 5.59 comes from the vibration at 187 cm⁻¹ (kinetic energy 46% Nd, 40% O and 10% Zn), 3.33 from that at 207 cm⁻¹ (54% O, 32% Zn and 12% Nd) and 2.38 from that at 112 cm⁻¹ (72% Ba, 12% O and 10% Zn). The lowest vibration that adds 0.1 or more is at 103 cm⁻¹ (68% Ba and 29% Nd), and adds 0.37. The polar vibrations' mean frequency, weighted by what each adds and taken over inverse squares, is 175 cm⁻¹.", "Optical vibrations at Γ, without the longitudinal shift, run from 79 to 657 cm⁻¹, and number 51. The lowest one's kinetic energy is 76% Ba and 23% Nd, and the highest one's 100% O. With the field that a long polar wave brings, the highest frequency in any direction is 666 cm⁻¹, and that vibration's kinetic energy is 88% O."]}, "run_times": {"this_calculation": ["Our DFT code, r²SCAN+D3 DFPT Γ-point phonons, permittivity and Born charges with their ground state (18 atoms, 32 k-points, 64-point k-mesh for the field's response in a reduced basis): 2.8 min on 16 vCPUs (AMD EPYC)."]}}